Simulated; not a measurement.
{"formula": "LaCuO2", "space_group": "R-3m", "property": "the electronic and static permittivities, Born charges and optical vibrations at Γ", "method": {"name": "the dielectric response, starting from the crystal as relaxed in revPBE+D3", "program": "our DFT code", "run_in": "revPBE+D3", "as_run": ["Our DFT code calculated the response to a field and the vibrations at Γ by perturbation theory in revPBE+D3, for the relaxed crystal."], "by_quantity": ["birefringence: revPBE+D3, of the electrons alone, at long wavelengths; in size", "refractive index: revPBE+D3, of the electrons alone, at long wavelengths"], "in_general": "Perturbation theory gives the electronic permittivity and, except in most magnets, the Born charges. Where it can't take the ground state's functional, another stands in. Harmonic vibrations give the ions' part. Against measurements, r²SCAN's electronic permittivity was typically 5% off (HSE06's 2%), at worst 31% high or 66% low, and the top frequency 3%. Across 120 crystals, r²SCAN's static permittivity was typically 4% off below 20, and 21% above. Our DFT code gives the electrons' response and force constants. A repeat uses VASP. Our own scripts take slopes where runs give only forces or Berry phases, impose symmetry and sum rules, find the modes, and apply Gonze and Lee's formulas."}, "notes": ["Our DFT code calculated the response to a field and the vibrations at Γ by perturbation theory in revPBE+D3, for the relaxed crystal."], "values": {"electronic_permittivity": 4.8, "static_permittivity": 12.5, "refractive_index": 2.192, "birefringence": 0.107, "lowest_optical_vibration_at_Γ_in_cm⁻¹": 109, "highest_vibration_at_Γ_without_the_longitudinal_shift_in_cm⁻¹": 632, "highest_vibration_at_Γ_with_the_longitudinal_shift_in_cm⁻¹": 678}, "structure": {"cell": {"a": 3.825, "c": 17.054}, "sites": [["La", "3a", 0, 0, 0], ["Cu", "3b", 0, 0, 0.5], ["O", "6c", 0, 0, 0.3937]], "relaxed_in": "revPBE+D3", "starting_structure": "a measured one from the Crystallography Open Database"}, "notes_on_the_results": {"notes": ["Electronic permittivity ε∞, with the ions held: 4.96 in the plane of a and b and 4.49 along c, with a mean of 4.80. Well below the gap and above the vibrations, the mean gives a refractive index of 2.192, and the birefringence is 0.107, with the lower index for a field along c.", "Born charges in e, as means over directions: La +4.19 (principal values +3.34, +4.61 and +4.61), Cu +0.26 (principal values −0.30, −0.30 and +1.37), O −2.22.", "Static permittivity, with the ions free and the cell held: 14.4 in the plane of a and b and 8.72 along c, with a mean of 12.5. Of the 7.70 that the ions add to the mean, 4.06 comes from the vibration at 276 cm⁻¹ (kinetic energy 86% O), 2.23 from that at 109 cm⁻¹ (69% Cu and 31% La) and 1.00 from that at 194 cm⁻¹ (43% Cu, 41% La and 17% O). The polar vibrations' mean frequency, weighted by what each adds and taken over inverse squares, is 169 cm⁻¹.", "Optical vibrations at Γ, without the longitudinal shift, in cm⁻¹: 109* (×2), 194*, 276* (×2), 296 (×2), 597*, 632. Those marked * are infrared-active. The lowest one's kinetic energy is 69% Cu and 31% La, and the highest one's 100% O. With the field that a long polar wave brings, the highest frequency in any direction is 678 cm⁻¹, and that vibration's kinetic energy is 77% O and 22% Cu."]}, "run_times": {"this_calculation": ["Our DFT code, revPBE+D3 DFPT Γ-point phonons, permittivity and Born charges with their ground state (4 atoms, 196 k-points, 196-point k-mesh for the density and further k-points of its own for the field's response): 13 s on 4 vCPUs (AMD EPYC)."]}}